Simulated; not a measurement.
{"formula": "BiTe2", "space_group": "C2/m", "property": "phonon spectrum", "method": {"name": "harmonic phonons by finite displacements in r²SCAN+rVV10", "program": "The DFT code for the forces and phonopy 4.13 for the interpolation, with our own scripts for the force constants and sums", "known_error": "In our tests of r²SCAN on insulators without moments, the highest optical frequency at Γ, without any longitudinal shift, was typically 1.3% from the measured one (91 crystals) and the entropy at 298 K 1.2% (62), with nine in ten within about 6 and 4%, but one soft polar mode was 30% too low."}, "notes": ["The force constants are from frozen waves at 6 distinct wavevectors, on a superlattice that is at least 8 Å across.", "The LO–TO splitting is from Born charges and ε∞ found by perturbation theory with r²SCAN.", "The sums over the modes are given whether or not the crystal survives to each temperature, and leave out anharmonicity and thermal expansion.", "An instability between the calculated wavevectors could be missed, as could a weak one to a uniform strain.", "The Debye temperature is that of a Debye spectrum with the same mean frequency, and can lie far from the usual one, which rests on the sound waves.", "The dispersion's lines are in the reciprocal axes of the conventional cell, and run from Γ up to the wave that doubles the primitive cell. A point with * is interpolated, which is least sure for the lowest branches, and can make a real mode imaginary. At ζ = 0 the longitudinal modes have their shift for that direction. On a superlattice under 10 Å across, a low mode with * can be off by half or more, as one was in our test of HfVGe.", "Wavevectors q are in the reciprocal axes of the conventional cell.", "The vibrations are calculated without spin–orbit coupling, which can shift them with such heavy atoms.", "The remaining notes are on the crystal's structure and ground state.", "Without spin–orbit coupling, the gap in r²SCAN+rVV10 of a compound of Pb, Bi or Po can be far wider than the real one, as it is in PbTe and Bi₂Te₃.", "With spin–orbit coupling a gap in r²SCAN+rVV10 is usually too narrow, so it needn't be nearer the real one than the gap without."], "caution": "Some of these results are doubtful; see the notes after them.", "values": {"has_imaginary_modes": null, "highest_frequency_cm-1": 176, "optical_frequencies_at_gamma_cm-1": [16, 20, 25, 29, 40, 43, 43, 50, 53, 63, 63, 64, 66, 77, 78, 85, 90, 94, 95, 99, 103, 105, 106, 108, 110, 112, 113, 142, 142, 148, 149, 171, 176], "frequencies_at_zone_boundary_cm-1": {"q = (1, 0, 0)": [8, 17, 24, 27, 31, 31, 33, 34, 44, 47, 52, 55, 59, 68, 71, 73, 74, 79, 84, 90, 91, 95, 100, 103, 105, 106, 107, 111, 119, 121, 143, 144, 145, 148, 169, 175], "q = (0, 0, 1/2)": [10, 12, 16, 16, 25, 25, 28, 31, 45, 46, 51, 56, 60, 62, 63, 70, 72, 78, 85, 90, 95, 98, 99, 103, 106, 107, 108, 111, 113, 114, 144, 144, 147, 150, 171, 176], "q = (1, 0, 1/2)": [10, 15, 23, 23, 31, 33, 38, 38, 39, 42, 53, 57, 58, 67, 70, 73, 74, 79, 84, 90, 92, 95, 97, 103, 105, 106, 109, 110, 125, 126, 142, 142, 147, 148, 169, 175], "q = (1/2, 1/2, 0)": [28, 30, 33, 33, 40, 44, 44, 45, 46, 49, 56, 58, 60, 65, 70, 76, 79, 86, 90, 94, 94, 95, 96, 98, 100, 100, 101, 104, 106, 115, 142, 143, 144, 145, 170, 174], "q = (1/2, 1/2, 1/2)": [29, 30, 31, 33, 42, 42, 45, 45, 48, 49, 57, 57, 60, 62, 71, 77, 81, 87, 91, 92, 94, 96, 97, 98, 99, 100, 104, 104, 110, 114, 142, 144, 144, 145, 169, 174]}, "dispersion_cm-1": {"(ζ, 0, 0)": {"ζ = 0": [0, 0, 0, 16, 21, 25, 29, 39, 43, 44, 50, 53, 63, 63, 64, 66, 77, 78, 85, 90, 95, 98, 99, 103, 105, 107, 110, 112, 113, 121, 142, 143, 148, 149, 171, 176], "ζ = 1/2*": [3, 14, 16, 27, 29, 29, 32, 33, 40, 44, 54, 54, 60, 67, 67, 69, 73, 79, 85, 90, 93, 98, 99, 103, 104, 107, 109, 110, 117, 122, 142, 144, 146, 149, 170, 175], "ζ = 1": [8, 17, 24, 27, 31, 31, 33, 34, 44, 47, 52, 55, 59, 68, 71, 73, 74, 79, 84, 90, 91, 95, 100, 103, 105, 106, 107, 111, 119, 121, 143, 144, 145, 148, 169, 175]}, "(0, ζ, 0)": {"ζ = 0": [0, 0, 0, 16, 20, 25, 29, 39, 43, 43, 53, 59, 63, 64, 66, 77, 78, 85, 90, 94, 95, 99, 103, 105, 106, 108, 110, 111, 112, 113, 142, 142, 148, 149, 171, 176], "ζ = 1/2*": [27, 31, 31, 34, 42, 43, 45, 46, 47, 49, 57, 57, 59, 61, 69, 77, 78, 86, 91, 93, 94, 94, 96, 99, 100, 102, 102, 104, 107, 116, 142, 144, 144, 144, 170, 174], "ζ = 1": [8, 17, 24, 27, 31, 31, 33, 34, 44, 47, 52, 55, 59, 68, 71, 73, 74, 79, 84, 90, 91, 95, 100, 103, 105, 106, 107, 111, 119, 121, 143, 144, 145, 148, 169, 175]}, "(0, 0, ζ)": {"ζ = 0": [0, 0, 0, 16, 22, 25, 29, 39, 43, 43, 50, 53, 63, 63, 64, 66, 77, 78, 85, 90, 95, 95, 99, 103, 105, 107, 110, 112, 113, 113, 142, 146, 148, 149, 171, 176], "ζ = 1/4*": [6, 9, 15, 15, 21, 25, 29, 35, 44, 46, 51, 54, 62, 63, 64, 67, 75, 78, 85, 90, 95, 97, 99, 103, 106, 107, 109, 112, 113, 113, 142, 146, 147, 149, 171, 176], "ζ = 1/2": [10, 12, 16, 16, 25, 25, 28, 31, 45, 46, 51, 56, 60, 62, 63, 70, 72, 78, 85, 90, 95, 98, 99, 103, 106, 107, 108, 111, 113, 114, 144, 144, 147, 150, 171, 176]}}, "density_of_states": {"bin_width_cm-1": 10, "percent_of_modes": [0, 2, 4, 11, 8, 8, 6, 6, 8, 13, 12, 4, 0, 0, 11, 0, 2, 4]}, "mean_frequency_cm-1": 85, "mean_frequency_by_element_cm-1": {"Bi": 68, "Te": 93}, "debye_temperature_of_the_mean_frequency_K": 163, "widest_gap_cm-1": 19, "branch_groups": [{"branches": 30, "range_cm-1": [0, 126], "kinetic_energy_percent": {"Te": 64, "Bi": 36}}, {"branches": 4, "range_cm-1": [141, 150], "kinetic_energy_percent": {"Te": 67, "Bi": 33}}, {"branches": 2, "range_cm-1": [169, 176], "kinetic_energy_percent": {"Te": 100}}], "zero_point_energy_meV_per_atom": 15.8, "vibrational_free_energy_meV_per_atom": {"50 K": 13, "100 K": 4, "200 K": -32, "298 K": -79, "600 K": -268, "1000 K": -579}, "vibrational_entropy_J_per_K_mol_atoms": {"50 K": 12.0, "100 K": 25.2, "200 K": 41.2, "298 K": 50.9, "600 K": 68.2, "1000 K": 80.9}, "isochoric_heat_capacity_J_per_K_mol_atoms": {"50 K": 15.6, "100 K": 21.7, "200 K": 24.0, "298 K": 24.5, "600 K": 24.8, "1000 K": 24.9}, "isochoric_specific_heat_at_298_K_J_per_g_K": 0.158, "mean_on_site_force_constant_N_per_m": {"Bi": 74, "Te": 77}, "rms_displacement_along_one_axis_at_298_K_Å": null, "rms_displacement_along_one_axis_at_0_K_Å": null, "rms_displacement_by_axis_at_298_K_Å": null}, "structure": {"cell": {"a": 18.362, "b": 4.422, "c": 13.193, "beta": 128.14}, "sites": [["Bi", "4i", 0.1164, 0, 0.4045], ["Bi", "4i", 0.1969, 0, 0.0854], ["Te", "4i", 0.1542, 0, 0.8325], ["Te", "4i", 0.2954, 0, 0.6616], ["Te", "4i", 0.4082, 0, 0.4494], ["Te", "4i", 0.4624, 0, 0.0645]], "relaxed_in": "r²SCAN+rVV10", "starting_structure": "a guess, made by putting other elements into another crystal's structure, and relaxing or resizing it with learned potentials"}, "ground_state": {"method": "r²SCAN+rVV10", "program": "dft", "energy_above_hull_meV_per_atom": 47, "magnetic_order": "none"}, "notes_on_the_results": {"notes": ["The optical frequencies at Γ are without the shift of the longitudinal modes, which takes none above the highest.", "The zone's boundary is listed only where a wave doubles the cell. The softest mode there has 60% of its kinetic energy on Bi and 40% on Te, and moves the atoms mostly along b. Bi moves furthest.", "A mode at Γ or on the zone's boundary is too soft, beside the calculation's noise, to be sure of its frequency or that it's real, so the displacements are unsettled and may be far off, and the sums at 50 to 200 K are less sure than the rest.", "The remaining notes are on the crystal's structure and ground state.", "Learned potentials relaxed some other structures of this formula and put them higher, and DFT didn't calculate them, so one may still be lower."]}, "run_times": {"this_property": ["r²SCAN+rVV10 single point, 97 runs: from 14 s (12 atoms, 160 k-points) to 1.9 min (24 atoms, 80 k-points) on 16 vCPUs, summing to 1.8 h.", "r²SCAN DFPT permittivity and Born charges with their ground state (12 atoms, 96 k-points, 384-point k-mesh for the density and further k-points of its own for the field's response): 6.2 min on 16 vCPUs (AMD EPYC).", "phonopy, phonon spectrum and thermal properties from given force constants (12 atoms): 6 s on 4 vCPUs (Intel Xeon).", "phonopy, phonon density of states from given force constants (12 atoms): 3 s on 4 vCPUs (Intel Xeon).", "phonopy, phonon dispersion from given force constants (12 atoms): 1 s on 4 vCPUs (Intel Xeon).", "Together these used 30 vCPU-hours."]}}